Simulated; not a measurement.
{"formula": "PaPt5", "space_group": "F-43m", "property": "surface energy and work function", "of": {"face": "(1 0 0)", "termination": "half a plane of Pt, with 2 Pt at 0.94 Å beneath it as cut"}, "method": {"name": "r²SCAN on a slab", "program": "dft", "known_error": "In our r²SCAN tests, work functions were 0.2 eV too low on average and up to 0.7 (37 faces of 16 crystals), and five elements' mean surface energies within 21% of measurement; compounds' are untested."}, "notes": ["The slab has no spin, so any moment that Pa would take up at the face is left out.", "The surface stress is rough: in our test on one face of a metal, it went from 0.8 to 1.9 N/m with the mesh and the thickness.", "The cut leaves half of one plane on each side, and a face that ends in a whole plane can have very different values.", "The cut breaks 35.9 Pt–Pt (2.65 to 3.10 Å) and 21.5 Pa–Pt (3.10 to 3.23 Å) bonds per nm², for the two new faces together.", "The slab is bare and stoichiometric. A learned potential (PET-OMat) chose its cut and starting positions, from which r²SCAN relaxed it. A reconstruction may have been missed, and no other thickness was tried.", "The values leave out spin–orbit coupling.", "The remaining notes are on the crystal's structure and ground state.", "Few compounds of Pa have been made, so a missing competing phase is likelier than usual.", "DFT can miss strong correlation in the 5f bands of protactinium, so the real states at the Fermi level may be quite different."], "structure": {"cell": {"a": 7.469}, "sites": [["Pa", "4a", 0, 0, 0], ["Pt", "4c", 0.25, 0.25, 0.25], ["Pt", "16e", 0.6245, 0.6245, 0.6245]], "relaxed_in": "r²SCAN", "starting_structure": "a calculated one from the Materials Project", "slab": {"atoms": 48, "thickness_A": 14.9, "surface_cell": {"a": 7.47, "b": 7.47, "gamma": 90.0}}}, "values": {"surface_energy_J_per_m2": 1.85, "work_function_eV": 5.18, "tensile_surface_stress_averaged_over_directions_N_per_m": 1.2, "outer_atoms_move_out_from_slab_middle_A": {"Pt": -0.4}}, "ground_state": {"method": "r²SCAN", "program": "dft", "energy_above_hull_meV_per_atom": 0, "magnetic_order": "none"}, "notes_on_the_results": {"notes": ["Another cut of this face gives 1.95 J/m², as the mean of its two sides."]}, "run_times": {"this_property": ["The learned potential PET-OMat, first guess at the structure, which DFT may not use (6 atoms): 12 s on 4 vCPUs (AMD EPYC).", "The learned potential PET-OMat, screening and relaxations of candidate slabs, 3 runs (at most 112 atoms): from 85 s (1 face) to 4.6 min (7 faces) on 16 vCPUs (AMD EPYC), summing to 7.5 min.", "r²SCAN relaxation in a fixed cell, 6 runs (cell with vacuum): from 27 s (24 atoms, 49 k-points, 5 steps) to 1.9 min (60 atoms, 20 k-points, 6 steps) on 16 vCPUs, summing to 7.2 min.", "r²SCAN single point, 8 runs: from 25 s (24 atoms, 121 k-points, cell with vacuum) to 3.6 min (60 atoms, 48 k-points, cell with vacuum) on 16 vCPUs (AMD EPYC), summing to 11 min.", "r²SCAN single point, 3 runs (6 atoms): from 82 s (1,936 k-points) to 2.6 min (2,200 k-points) on 4 vCPUs (AMD EPYC), summing to 5.5 min.", "Together these used 7.3 vCPU-hours.", "These runs were for 6 cuts of its faces together."]}}